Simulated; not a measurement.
{"formula": "Mn2P", "space_group": "P-62m", "property": "magnetocrystalline anisotropy and orbital moments", "method": {"name": "r²SCAN with spin–orbit coupling, in the projected form, by second variation, summed by tetrahedra, without the spins' canting", "program": "dft", "known_error": "On 20 ferromagnetic metals in our tests, given their measured structures and orders, it had the measured easy direction for 16 and the anisotropy constant within a factor of two for 10, but another order can reverse its sign. r²SCAN has no unique form for spins that can tilt. On 60 random magnets with small cells, in the DFT code but with smearing, older PAW data and coarser k-meshes, the spin–orbit part in its multicollinear form, which we trust less, differed from the projected form's by a median of 21%, and had the other sign for 6."}, "notes": ["The anisotropy field is 2K/M, the magnetic hardness is √(K/μ₀M²), and the bound on the energy product is for a coercivity as large as that field.", "The anisotropy is for 0 K, and includes the dipolar energy. We haven't tested the orbital moments against measurements.", "The remaining notes are on the crystal's structure and ground state.", "A real form can lie above another if it is made at high pressure or temperature. DFT can also misrank two forms, as r²SCAN puts rutile above anatase, and hcp Co above bcc.", "r²SCAN can give a metal moments that are too large, or that the real one lacks, and can choose the wrong order.", "r²SCAN's large moments on Mn made several metals' volumes over 5% too large in our tests."], "caution": "The crystal's structure or ground state is in some doubt; see the notes after the results.", "structure": {"cell": {"a": 6.162, "c": 3.405}, "sites": [["Mn", "3f", 0.4068, 0, 0], ["Mn", "3g", 0.7437, 0, 0.5], ["P", "1a", 0, 0, 0], ["P", "2d", "1/3", "2/3", 0.5]], "relaxed_in": "r²SCAN", "starting_structure": "a measured one from the Crystallography Open Database"}, "values": {"anisotropy_constant_MJ_per_m3": 0.2, "anisotropy_energy_meV_per_magnetic_atom": 0.024, "easy_axis": "c", "hard_axis": "[210]", "direction_is_clear_of_the_k_point_error": true, "anisotropy_field_T": 0.4, "magnetic_hardness_parameter": 0.39, "bound_on_the_energy_product_kJ_per_m3": 280, "spin_magnetisation_T": 1.28, "orbital_moments_μB": {"spins along c": {"Mn1": 0.016, "Mn2": 0.014}, "spins along b": {"Mn1": 0.013, "Mn2": 0.014}}}, "ground_state": {"method": "r²SCAN", "program": "dft", "energy_above_hull_meV_per_atom": 13, "magnetic_order": "ferrimagnetic", "kind_of_order_is_decided_in_this_method": false}, "notes_on_the_results": {"notes": ["In the calculated order, spins are opposed in 1/3 of the Mn1–Mn2 pairs at 2.69 Å and in 2/3 of the Mn2–Mn2 pairs at 2.74 Å. An element's sites are numbered as they come in the structure. The real crystal's pattern can be another.", "Spin–orbit coupling is added to the collinear state by second variation. In r²SCAN the spin moments within atomic spheres are Mn1 3.47 and 3.24; Mn2 2.46 and −2.48; P1 −0.03; P2 −0.08 μB.", "The easiest direction is c. Spins along b cost 0.0236 meV per magnetic atom more, and along [210], the hardest, 0.0295. The barrier between the first two is K = 0.203 MJ/m³, to within about 0.048 from the k-points and how they are summed. The order has less symmetry than the crystal, and these directions are for one of its domains.", "In meV per magnetic atom, the energy along b less that along c is made of +0.0048 from spin–orbit coupling in second variation with smearing, +0.0013 from removing the smearing and +0.0175 from the dipolar fields between the atoms (without a sample's shape). Half the change in each element's spin–orbit energy is Mn +0.0015, P +0.0028. That splits what two elements cause together equally between them, and would add up to the first part if second order were exact.", "Orbital moments are means over a site's atoms, projected on orthogonalised (Löwdin) atomic orbitals, in second variation, and positive where parallel to the atom's spin.", "The dipolar part is summed over the spin density of the run without spin–orbit coupling. It leaves out each atom's field on itself, taking an atom to be all the points that lie nearest to it. With touching spheres as the atoms, it would be +0.0177 meV per magnetic atom, in place of +0.0175.", "In its projected form, r²SCAN sees the spin density only along the direction that is being tested, so a tilt of the spins away from that direction has no exchange field. Symmetry lets the spins cant when they lie along some of these directions. The projected form leaves out the energy of that canting, which can exceed the whole anisotropy, and reverse its sign.", "The finest k-mesh has 3,168 points. The directions' energies are summed on it by tetrahedra, which have no smearing but converge more slowly with the k-mesh. The density, the spin and orbital moments and the elements' shares have a Gaussian smearing of 0.1 eV. The PAW data and the cutoff, of 528 eV, are the defaults of the DFT code.", "The remaining notes are on the crystal's structure and ground state.", "The crystal lies 13 meV per atom above another structure of this formula, one built by analogy with a form of V₂P, in space group Pnma.", "The magnetic order is undecided, since the lowest states are too close to rank with confidence.", "A non-collinear magnetic order, of which none was calculated, is likely to be lower.", "In its magnetic order, a distortion shifts atoms by up to 0.10 Å, which is averaged out in the structure that is given."]}, "run_times": {"this_property": ["r²SCAN single point (9 atoms, 396 k-points, spin-polarised): 37 s on 4 vCPUs (Intel Xeon).", "NumPy and SciPy, dipolar sum over the spin density: 4 s on 4 vCPUs (Intel Xeon).", "r²SCAN single point with force-theorem magnetic anisotropy, continued from the converged state (9 atoms, 396 k-points, 3,168-point k-mesh for the non-self-consistent bands, spin-polarised): 4.8 min on 4 vCPUs (Intel Xeon).", "Together these used 22 vCPU-minutes."]}}